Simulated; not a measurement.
{"formula": "ScRhGa4", "space_group": "Cmcm", "property": "electric field gradients and quadrupole couplings", "method": {"name": "r²SCAN", "program": "dft", "known_error": "In our tests on 74 crystals, 83 quadrupole couplings of various elements lay typically 10% from the measured ones, and within 25% four times in five, though small ones can be far off."}, "notes": ["The gradients are for atoms at rest. Vzz is the tensor's principal value of largest size. A coupling is the size of eQVzz/h, for the isotope's tabulated quadrupole moment Q (Stone, IAEA, INDC(NDS)-0833, 2021). A site's number counts its element's sites in the structure's order."], "caution": "Some of these results are doubtful; see the notes after them.", "values": {"sites": {"Sc": {"Vzz_1e21_V_per_m2": 2.36, "asymmetry": 0.46, "isotope": "45Sc", "quadrupole_coupling_size_MHz": 12.6, "highest_NQR_line_MHz": 2.64}, "Rh": {"Vzz_1e21_V_per_m2": 4.87, "asymmetry": 0.2}, "Ga1": {"Vzz_1e21_V_per_m2": -6.26, "asymmetry": 0.86, "Vzz_axis": "towards a neighbouring Ga", "isotope": "69Ga", "quadrupole_coupling_size_MHz": 25.9, "highest_NQR_line_MHz": 14.4}, "Ga2": {"Vzz_1e21_V_per_m2": -13.2, "asymmetry": 0.14, "Vzz_axis": "along b (towards a neighbouring Rh)", "isotope": "69Ga", "quadrupole_coupling_size_MHz": 54.7, "highest_NQR_line_MHz": 27.4}, "Ga3": {"Vzz_1e21_V_per_m2": 5.03, "asymmetry": 0.41, "Vzz_axis": "along b (towards a neighbouring Ga)", "isotope": "69Ga", "quadrupole_coupling_size_MHz": 20.8, "highest_NQR_line_MHz": 10.7}}}, "structure": {"cell": {"a": 4.134, "b": 15.051, "c": 6.459}, "sites": [["Sc", "4c", 0, 0.3729, 0.25], ["Rh", "4c", 0, 0.7193, 0.25], ["Ga", "4a", 0, 0, 0], ["Ga", "4c", 0, 0.5581, 0.25], ["Ga", "8f", 0, 0.1773, 0.0453]], "relaxed_in": "r²SCAN", "starting_structure": "a guess, made by putting other elements into a known structure and scaling its cell"}, "ground_state": {"method": "r²SCAN", "program": "dft", "energy_above_hull_meV_per_atom": 73, "magnetic_order": "none"}, "notes_on_the_results": {"notes": ["By Löwdin's projections, Ga1's p orbital along the axis of Vzz holds 0.78 electrons, and the two across it 0.66 each on average; Ga2's p orbital along the axis of Vzz holds 0.85 electrons, and the two across it 0.62 each on average; Ga3's p orbital along the axis of Vzz holds 0.69 electrons, and the two across it 0.78 each on average. These counts move charge from anions to cations, so they compare only between sites with like neighbours, and to about 0.03 electron. In our tests such counts followed large changes of a gradient, but not always those of about 10%.", "At Sc and Rh, a coarser mesh of k-points may change the gradient by up to a quarter, or by 0.04 × 10²¹ V/m² where it is small.", "Where the asymmetry is near 1, Vzz's sign and axis say little."]}, "run_times": {"this_property": ["r²SCAN single point with electric field gradients, 2 runs (12 atoms): 12 s (900 k-points) and 16 s (480 k-points) on 16 vCPUs.", "r²SCAN single point (12 atoms, 480 k-points): 26 s on 16 vCPUs (Intel Xeon).", "Together these used 14 vCPU-minutes."]}}